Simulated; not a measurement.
{"formula": "CsK2OsBr8", "space_group": "P2/m", "property": "electric field gradients and quadrupole couplings", "method": {"name": "r²SCAN+rVV10", "program": "dft", "known_error": "These runs use the DFT code's usual PAW data, as the ground state did."}, "notes": ["The gradients are for atoms at rest. Vzz is the tensor's principal value of largest size. A coupling is the size of eQVzz/h, for the isotope's tabulated quadrupole moment Q (Stone, IAEA, INDC(NDS)-0833, 2021). A site's number counts its element's sites in the structure's order.", "Spin–orbit coupling is left out, which can move the gradients at and beside Os. In our tests it moved some heavy elements' by next to nothing, and Bi's in Bi₂Se₃ by over half.", "We haven't compared a gradient at Os with measurement, so the known error doesn't cover it.", "The gradients are those of the magnetic state, whose order, uneven filling of the orbitals or slight distortion can give a site a gradient or an asymmetry that the structure's symmetry forbids. Where it makes a site's atoms differ, the largest is given. An NQR line leaves out the hyperfine field of that order, which would split it.", "The gradient at Os depends on how its open d shell is filled, which spin–orbit coupling, left out here, can change. In our tests on four salts of Fe with nearly degenerate d orbitals, the splittings were mostly 1.6 to 3 times too large.", "The remaining notes are on the crystal's structure and ground state.", "Without a U, r²SCAN+rVV10 can turn an insulating oxide or halide with moments into a metal.", "The magnetic orders were compared without spin–orbit coupling, which is strong on Os, and can change which is lowest.", "r²SCAN+rVV10 can give a metal moments that are too large, or that the real one lacks, and can choose the wrong order."], "values": {"sites": {"Cs": {"Vzz_1e21_V_per_m2": 4.46, "asymmetry": 0.39, "isotope": "133Cs", "quadrupole_coupling_size_MHz": 0.37, "highest_NQR_line_MHz": 0.078}, "K": {"Vzz_1e21_V_per_m2": -1.19, "asymmetry": 0.31, "isotope": "39K", "quadrupole_coupling_size_MHz": 1.74, "highest_NQR_line_MHz": 0.885}, "Os": {"Vzz_1e21_V_per_m2": 35.6, "asymmetry": 0.08, "Vzz_axis": "at 45° to its shortest bond (to Br)", "isotope": "189Os", "quadrupole_coupling_size_MHz": 739, "highest_NQR_line_MHz": 370}, "Br1": {"Vzz_1e21_V_per_m2": 39.0, "asymmetry": 0.19, "isotope": "79Br", "quadrupole_coupling_size_MHz": 291, "highest_NQR_line_MHz": 146}, "Br2": {"Vzz_1e21_V_per_m2": 51.7, "asymmetry": 0.0, "isotope": "79Br", "quadrupole_coupling_size_MHz": 386, "highest_NQR_line_MHz": 193}, "Br3": {"Vzz_1e21_V_per_m2": 37.8, "asymmetry": 0.17, "isotope": "79Br", "quadrupole_coupling_size_MHz": 282, "highest_NQR_line_MHz": 142}}}, "structure": {"cell": {"a": 5.997, "b": 7.016, "c": 9.397, "beta": 107.36}, "sites": [["Cs", "1a", 0, 0, 0], ["K", "2n", 0.3367, 0.5, 0.6852], ["Os", "1c", 0, 0, 0.5], ["Br", "2m", 0.3513, 0, 0.727], ["Br", "2n", 0.2485, 0.5, 0.0051], ["Br", "4o", 0.1711, 0.2489, 0.3757]], "relaxed_in": "r²SCAN+rVV10", "starting_structure": "a calculated one from the Alexandria database"}, "ground_state": {"method": "r²SCAN+rVV10", "program": "dft", "energy_above_hull_meV_per_atom": 44, "magnetic_order": "ferrimagnetic", "kind_of_order_is_decided_in_this_method": false}, "notes_on_the_results": {"notes": ["By Löwdin's projections in the DFT code, Os's d orbitals hold 6.52 electrons, and dxy + dx²−y² − (dxz + dyz)/2 − dz² is +0.60, with z along the axis of Vzz. These counts move charge from anions to cations, so they compare only between sites with like neighbours, and to about 0.03 electron. A positive imbalance makes Vzz more positive, but uneven p orbitals, which aren't counted, often outweigh it.", "At Cs, K, Br1, Br2 and Br3, a coarser mesh of k-points may change the gradient by up to a quarter, or by 0.04 × 10²¹ V/m² where it is small."]}, "run_times": {"this_property": ["r²SCAN+rVV10 single point with electric field gradients (24 atoms, 270 k-points, spin-polarised): 94 s on 16 vCPUs (Intel Xeon).", "r²SCAN+rVV10 single point with electric field gradients on a coarser k-mesh as a check (24 atoms, 144 k-points, spin-polarised): 2.5 min on 16 vCPUs (Intel Xeon).", "r²SCAN+rVV10 single point (24 atoms, 120 k-points, spin-polarised): 3.4 min on 16 vCPUs (Intel Xeon).", "Together these used 2.0 vCPU-hours."]}}